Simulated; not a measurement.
{"formula": "Ca2MnWO6", "space_group": "R3", "property": "magnetic ordering temperature, exchange couplings and magnons", "method": {"name": "r²SCAN+U (U = 1.7 eV on Mn and 3 eV on W) fit to collinear orders' energies, with a classical Monte Carlo", "program": "The DFT code and UppASD 6.0.2", "known_error": "On oxides and fluorides with a U it was mostly too low, and came within a quarter of the measured ordering temperature for 7 of 9 in our first test but only 1 of 11 in a second, where it gave 0.1 to 2 times the measured one, and it was far too high for a ferromagnetic iodide."}, "notes": ["The couplings are from the energies of collinear orders, with the relaxed crystal held. 12 runs were made, in cells of up to 40 atoms. The k-meshes have 16 to 36 points.", "The magnons are from linear spin-wave theory without anisotropy.", "The Curie–Weiss temperature is much rougher than an ordering temperature, and can have the wrong sign where couplings compete.", "A coupling's neighbours are the number of such pairs that an atom of its first site has, on average.", "With the same couplings, quantum spins S would have mean-field and Curie–Weiss temperatures (S + 1)/S times as large as these classical ones.", "With a U the couplings and magnons may still be too strong. Classical spins order too low, which can hide that in the temperature.", "The values leave out spin–orbit coupling.", "The remaining notes are on the crystal's structure and ground state.", "In our tests on oxides of divalent Mn or Ni, the gap in r²SCAN with a U was mostly too narrow, by up to 1.8 eV.", "With spin–orbit coupling a gap in r²SCAN+U is usually too narrow, so it needn't be nearer the real one than the gap without.", "r²SCAN+U can choose the wrong magnetic order, or give one to a crystal that really has none."], "caution": "Some of these results are doubtful; see the notes after them.", "structure": {"cell": {"a": 5.558, "c": 13.85}, "sites": [["Ca", "3a", 0, 0, 0], ["Ca", "3a", 0, 0, 0.4999], ["Mn", "3a", 0, 0, 0.2327], ["W", "3a", 0, 0, 0.7256], ["O", "9b", 0.0129, 0.418, 0.4625], ["O", "9b", 0.0888, 0.7211, 0.3035]], "relaxed_in": "r²SCAN+U (U = 1.7 eV on Mn and 3 eV on W)", "starting_structure": "a calculated one from the Materials Project"}, "values": {"neel_temperature_K": 5.5, "mean_field_temperature_K": 10, "curie_weiss_temperature_K": -34, "model_keeps_the_order": true, "magnon_bandwidth_meV": 2.3, "fastest_magnon_speed_km_per_s": 1.6, "slowest_magnon_speed_km_per_s": 0.52, "mean_spins_with_what_they_induce_μB": {"Mn": 5.0}, "chief_couplings": [{"pair": "Mn–Mn", "distance_Å": 5.56, "neighbours": 6, "spins": "67% opposed", "J_meV": -0.64}, {"pair": "Mn–Mn", "distance_Å": 5.62, "neighbours": 6, "spins": "33% opposed", "J_meV": -0.45}, {"pair": "Mn–Mn", "distance_Å": 7.91, "neighbours": 6, "spins": "opposed", "J_meV": -0.38}]}, "measured": ["Measured on Ca2MnWO6 (B-site ordered perovskite, P21/c): Néel temperature 16 K."], "ground_state": {"method": "r²SCAN+U", "program": "dft", "energy_above_hull_meV_per_atom": 25, "magnetic_order": "antiferromagnetic"}, "notes_on_the_results": {"notes": ["They are fitted to E = −Σ J e·e over pairs of unit vectors, so a positive J favours parallel spins. There are 3 couplings, out to 7.9 Å, which take in those of longer bonds. The fit misses the energies by 0.02 meV per spin, where those energies span 5.8 meV per spin.", "All of one atom's couplings add up to: Mn +2.65 meV. In such a sum each counts as positive where it favours this order. In the model, parallel spins lie 5.8 meV per spin above this order, with the structure held.", "In the model this order is stable against every small turn, so no spiral, canting or other order lies lower.", "Couplings that oppose this order cancel 54% of those that favour it. The Monte Carlo's figure is sensitive to errors in that share.", "The remaining notes are on the crystal's structure and ground state.", "The crystal lies 25 meV per atom above another structure of this formula, one from the Materials Project in space group P2_1/c."]}, "run_times": {"this_property": ["r²SCAN+U single point, 10 runs (spin-polarised): from 11 s (20 atoms, 32 k-points) to 42 s (40 atoms, 3×3×3 k-mesh) on 16 vCPUs (AMD EPYC), summing to 3.2 min.", "r²SCAN+U single point, 2 runs (20 atoms, 32 k-points, spin-polarised): 16 to 20 s each on 4 vCPUs (AMD EPYC).", "UppASD, classical Heisenberg Monte Carlo temperature scan with the model's ground state and spin waves (2 spins and 18 couplings per cell, supercells of some thousands of spins): 20 s on 16 vCPUs (AMD EPYC).", "Together these used 59 vCPU-minutes."]}}